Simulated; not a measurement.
{"formula": "CsRbGeOSe2", "space_group": "P-1", "property": "relaxed structure and formation energy", "method": {"name": "r²SCAN+rVV10", "program": "dft"}, "notes": ["The hull is built from a list of measured and predicted phases of these elements, in the same method. Most of those were relaxed by a learned potential and then loosely by DFT, which in a few left the potential's cell as it was.", "A label such as Se1 counts that element's sites, in the structure's order.", "Our list of phases has no other structure of this formula, so none was compared.", "The gap in r²SCAN+rVV10 is typically 20 to 30% too narrow, by our tests."], "caution": "Some of these results are doubtful; see the notes after them.", "structure": {"cell": {"a": 7.309, "b": 7.435, "c": 7.407, "alpha": 83.69, "beta": 79.45, "gamma": 74.28}, "sites": [["Cs", "2i", 0.1202, 0.1986, 0.1783], ["Rb", "2i", 0.3466, 0.6125, 0.3193], ["Ge", "2i", 0.3684, 0.03, 0.6527], ["O", "2i", 0.3854, 0.9438, 0.4254], ["Se", "2i", 0.1534, 0.3179, 0.6766], ["Se", "2i", 0.3623, 0.7952, 0.8786]], "relaxed_in": "r²SCAN+rVV10", "before_relaxation": {"source": "a calculated one from the Open Quantum Materials Database", "space_group": "P-1", "cell": {"a": 7.126, "b": 7.87, "c": 8.658, "alpha": 73.32, "beta": 66.66, "gamma": 65.38}, "sites": [["Cs", "2i", 0.056, 0.1767, 0.1765], ["Rb", "2i", 0.3246, 0.5848, 0.3079], ["Ge", "2i", 0.3997, 0.0426, 0.6595], ["O", "2i", 0.3292, 0.9754, 0.504], ["Se", "2i", 0.1904, 0.3498, 0.7159], ["Se", "2i", 0.421, 0.8078, 0.8929]]}}, "values": {"formation_energy_eV_per_atom": -1.389, "energy_above_hull_meV_per_atom": 1, "cohesive_energy_eV_per_atom": 3.71, "band_gap_eV": 2.7, "gap_is_direct": false, "least_direct_gap_eV": 2.83, "density_g_per_cm3": 4.06, "volume_Å3_per_atom": 31.68, "magnetic_order": "none", "dimensions_of_bonding": 3, "is_polar": false, "nearest_neighbours_Å": {"Ge–O": 1.84, "Ge–Se": 2.29, "Rb–O": 2.77, "Cs–O": 3.04}, "neighbours": {"Cs": "1 O at 3.04 Å and 6 Se at 3.61 to 3.95 Å [1 more Se at 4.73 Å]", "Rb": "1 O at 2.77 Å, 5 Se at 3.39 to 3.83 Å, 1 Rb at 3.77 Å and 1 Ge at 3.84 Å [1 more Se at 4.53 Å]", "Ge": "2 O at 1.84 Å (87° apart) and 2 Se at 2.29 Å [GeO₂Se₂, with angles of 87, 110, 111 and 122°]", "O": "2 Ge at 1.84 Å (93° apart), 1 Rb at 2.77 Å and 1 Cs at 3.04 Å", "Se1": "1 Ge at 2.29 Å, 3 Rb (1 at 3.54, 1 at 3.58 and 1 at 3.83 Å) and 3 Cs (1 at 3.70, 1 at 3.77 and 1 at 3.95 Å)", "Se2": "1 Ge at 2.29 Å, 2 Rb at 3.39 and 3.49 Å and 3 Cs (1 at 3.61, 1 at 3.74 and 1 at 3.77 Å)"}, "shortest_distances_of_other_pairs_Å": {"Ge–Ge": 2.68}, "lowest_mixture_of_other_formulas": [{"formula": "Rb4GeSe4", "space_group": "P-43n", "share_of_atoms": 0.292, "formation_energy_eV_per_atom": -1.191, "structure_is_by_analogy": true}, {"formula": "Rb2Ge4O9", "space_group": "P-3c1", "share_of_atoms": 0.278, "formation_energy_eV_per_atom": -1.973, "structure_is_from": "the Materials Project"}, {"formula": "Cs2GeSe3", "space_group": "C2/m", "share_of_atoms": 0.222, "formation_energy_eV_per_atom": -1.071, "structure_is_from": "the Materials Project"}, {"formula": "Cs4GeSe4", "space_group": "P-43n", "share_of_atoms": 0.208, "formation_energy_eV_per_atom": -1.231, "structure_is_by_analogy": true}], "energy_above_that_mixture_meV_per_atom": 1}, "notes_on_the_results": {"notes": ["DFT reaches this structure both by itself and after a learned potential has taken the relaxation's first steps. No distortion of lower symmetry was looked for, except any that an order of spins or orbitals brings, so the crystal may be unstable against one.", "The crystal's relaxation moved far from the starting structure.", "Through its 2 O and 2 Se, Ge shares an edge with 1 Ge. That count leaves out Cs and Rb.", "The formation energy is relative to bcc Cs, bcc Rb, diamond Ge, O₂ molecules and trigonal Se.", "No moments survive from a start with parallel spins.", "The band gap is indirect, from the zone-boundary point k = (0.5, 0, 0.5) to Γ. The least direct gap lies at Γ. Here k is in the reciprocal axes of the conventional cell."], "on_the_method": {"known_error": "On compounds with a large volume per atom in our tests, it missed measured formation enthalpies by 0.06 eV per atom and volumes by 1.7% on average. Its competing phases and elements may have used any of our builds. Put on one zero, their energies agreed within 0.13 meV per atom in nine of ten, but about one magnetic run in fifty ended in another state."}}, "run_times": {"relaxation_and_ground_state": ["The learned potential PET-MAD, first guess at the structure, which DFT may not use (12 atoms): 17 s on 4 vCPUs (AMD EPYC).", "r²SCAN+rVV10 single point, 3 runs (12 atoms): from 11 s (3×3×3 k-mesh, spin-polarised) to 16 s (120 k-points) on 16 vCPUs (Intel Xeon), summing to 40 s.", "r²SCAN+rVV10 relaxation, 3 runs (12 atoms): from 15 s (3×3×3 k-mesh, 2 steps) to 19 s (18 k-points, 9 steps) on 16 vCPUs (Intel Xeon), summing to 51 s.", "r²SCAN+rVV10 single point with band energies, 2 runs (12 atoms, 36 k-points): 7 s (bands at 36 k-points) and 24 s (bands at 130 k-points) on 16 vCPUs (Intel Xeon).", "Together these used 34 vCPU-minutes."]}}